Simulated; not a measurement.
{"formula": "La2Nb3Si4", "space_group": "P2_1/c", "property": "optical response and colour of a metal", "method": {"name": "r²SCAN", "program": "dft", "known_error": "In our tests on 21 metals, its reflectance near 633 nm missed the measured one by 4 percentage points in the median, but by 19 to 28 in copper, TiN and AuAl₂, and in an earlier test by 38 in VN."}, "notes": ["The spectrum is that of independent particles, without local fields or spin–orbit coupling. The free electrons' damping isn't calculated, but taken as 0.1 eV. The transitions between bands are smeared by 0.1 eV, and their lifetimes, which would smooth peaks and dips, are left out.", "A reflectance is a flat surface's at normal incidence, and the colour is that of its mirror reflection in daylight. They and ε are means over polarisations. The film is free-standing and has that mean ε, and the sunlight is AM1.5G. The sphere is far smaller than the wavelength, and a value for a range is a mean over photon energy.", "r²SCAN misplaces the f levels of La, so the transitions from or to them are unreliable.", "The lowest plasmon is taken as the first energy at which ε₁ rises through zero with an ε₂ under 2, or under 5 if that zero is sharp. The strongest peak of energy loss can lie far higher. Over 8 eV ε₁ often grazes zero, so the plasmon can be many eV wide, and another zero could have counted. Its energy hasn't been tested against measurement."], "values": {"unscreened_plasma_energy_of_free_electrons_eV": 2.14, "least_unscreened_plasma_energy_over_polarisations_eV": 1.81, "polarisation_of_plasmon_and_onset": "in the direction in which the crystal conducts best", "lowest_plasmon_eV": 15.7, "interband_onset_eV": null, "reflectance_percent": {"450 nm": 48, "550 nm": 49, "633 nm": 49, "650 nm": 49}, "permittivity_at_633_nm": {"ε1": 5.7, "ε2": 19}, "interband_ε2": {"0.5 eV": 47, "0.75 eV": 41, "1 eV": 33, "1.25 eV": 27, "1.5 eV": 25, "2 eV": 19, "3 eV": 15, "5 eV": 10}, "colour_CIELAB": {"L*": 75, "a*": 0, "b*": 1, "C*": 1}, "sunlight_absorbed_by_an_opaque_piece_percent": 47, "daylight_through_a_10_nm_film_percent": 24, "width_of_hyperbolic_range_eV": 0.0, "absorption_of_a_small_sphere_in_water_um2_per_um3": {"400 to 700 nm": 13, "700 to 1350 nm": 4.9}, "mean_interband_ε2_from_800_to_2500_nm": 34}, "structure": {"cell": {"a": 7.234, "b": 7.231, "c": 7.101, "beta": 108.73}, "sites": [["La", "4e", 0.3187, 0.1642, 0.4361], ["Nb", "2a", 0, 0, 0], ["Nb", "4e", 0.2349, 0.6735, 0.2503], ["Si", "4e", 0.0024, 0.1261, 0.6271], ["Si", "4e", 0.4049, 0.5451, 0.6185]], "relaxed_in": "r²SCAN", "starting_structure": "a calculated one from the Alexandria database"}, "ground_state": {"method": "r²SCAN", "program": "dft", "energy_above_hull_meV_per_atom": 61, "magnetic_order": "none"}, "notes_on_the_results": {"notes": ["The free electrons' plasma energy is 2.14 eV (2.4 at 29° from a, 2.2 along b and 1.8 at 48° from c). The plasmon is given for light polarised in the direction in which the crystal conducts best. That polarisation's ε₁ first rises through zero at 0.37 eV, but with an ε₂ of 68 that is too damped to count as a plasmon. The lowest zero that is sharp, or has little loss, is the plasmon at 15.70 eV.", "For light polarised in the direction in which the crystal conducts best, the ε₂ of the transitions between bands is already over 1 at 0.3 eV, the lowest energy that is looked at, so no onset is given. A clear window, in which it stays under 1 just above the plasmon, is looked for only where the plasmon lies under 5 eV.", "At 633 nm, depending on the polarisation, the reflectance runs from 47 to 51%, a contrast of 3 points by the unrounded values.", "The absorption of a small sphere of it in water has no strong, clear peak between 0.5 and 5 eV, but rises to 48 μm² per μm³ by 5 eV. The sphere's plasmon needs ε₁ near −3.5 and a small ε₂.", "From 5.26 eV to 6.14 eV, ε₁ is negative for one polarisation and positive for another, and that is the widest of several such stretches. But to count as hyperbolic it has to be larger in size than ε₂ in both, and no such range is 0.05 eV wide. Within that stretch it comes nearest at 5.96 eV, where ε is −1.7 + 8.7i at 20° from c and 0.67 + 8.6i at 39° from a."]}, "run_times": {"this_property": ["r²SCAN single point with independent-particle optics (18 atoms, 180 k-points, 90-point k-mesh for the optics, 258 bands, k·p interpolation between the k-points): 85 s on 16 vCPUs (AMD EPYC)."]}}